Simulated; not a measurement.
{"formula": "LaYIrO6", "space_group": "P-31c", "property": "electric field gradients and quadrupole couplings", "method": {"name": "r²SCAN", "program": "dft", "known_error": "These runs use the DFT code's usual PAW data, as the ground state did."}, "notes": ["The gradients are for atoms at rest. Vzz is the tensor's principal value of largest size. A coupling is the size of eQVzz/h, for the isotope's tabulated quadrupole moment Q (Stone, IAEA, INDC(NDS)-0833, 2021).", "Spin–orbit coupling is left out, which can move the gradients at and beside Ir. In our tests it moved some heavy elements' by next to nothing, and Bi's in Bi₂Se₃ by over half.", "The gradients are those of the magnetic state, whose order, uneven filling of the orbitals or slight distortion can give a site a gradient or an asymmetry that the structure's symmetry forbids. Where it makes a site's atoms differ, the largest is given. An NQR line leaves out the hyperfine field of that order, which would split it.", "The gradient at Ir depends on how its open d shell is filled, which spin–orbit coupling, left out here, can change. In our tests on four salts of Fe with nearly degenerate d orbitals, the splittings were mostly 1.6 to 3 times too large.", "The remaining notes are on the crystal's structure and ground state.", "With spin–orbit coupling a gap in r²SCAN is usually too narrow, so it needn't be nearer the real one than the gap without.", "The magnetic orders were compared without spin–orbit coupling, which is strong on Ir, and can change which is lowest.", "r²SCAN can choose the wrong magnetic order, or give one to a crystal that really has none."], "caution": "Some of these results are doubtful; see the notes after them.", "structure": {"cell": {"a": 5.516, "c": 10.064}, "sites": [["La", "2b", 0, 0, 0], ["Y", "2c", "1/3", "2/3", 0.25], ["Ir", "2d", "2/3", "1/3", 0.25], ["O", "12i", 0.0428, 0.3803, 0.6409]], "relaxed_in": "r²SCAN", "starting_structure": "a calculated one from the Alexandria database"}, "values": {"sites": {"La": {"Vzz_1e21_V_per_m2": -2.51, "asymmetry": 0.02, "isotope": "139La", "quadrupole_coupling_size_MHz": 12.5, "highest_NQR_line_MHz": 2.68}, "Y": {"Vzz_1e21_V_per_m2": 6.87, "asymmetry": 0.03}, "Ir": {"Vzz_1e21_V_per_m2": 0.27, "asymmetry": 0.89, "Vzz_axis": "at 43° to its shortest bond (to O)", "isotope": "191Ir", "quadrupole_coupling_size_MHz": 5.24, "highest_NQR_line_MHz": 2.94}, "O": {"Vzz_1e21_V_per_m2": 7.79, "asymmetry": 0.01, "isotope": "17O", "quadrupole_coupling_size_MHz": 4.82, "highest_NQR_line_MHz": 1.45}}}, "ground_state": {"method": "r²SCAN", "program": "dft", "energy_above_hull_meV_per_atom": 64, "magnetic_order": "antiferromagnetic"}, "notes_on_the_results": {"notes": ["By Löwdin's projections in the DFT code, Ir's d orbitals hold 6.52 electrons, and dxy + dx²−y² − (dxz + dyz)/2 − dz² is +0.01, with z along the axis of Vzz. These counts move charge from anions to cations, so they compare only between sites with like neighbours, and to about 0.03 electron. A positive imbalance makes Vzz more positive, but uneven p orbitals, which aren't counted, often outweigh it.", "The gradient at Ir is less sure than the known error says.", "Where the asymmetry is near 1, Vzz's sign and axis say little.", "The remaining notes are on the crystal's structure and ground state.", "The ground state's band edges weren't searched for again with spin–orbit coupling, so its gap with that may be too wide.", "Without a U, the gap in r²SCAN of a compound with moments on an open d shell can be several times too narrow."]}, "run_times": {"this_property": ["r²SCAN single point with electric field gradients (36 atoms, 96 k-points, spin-polarised): 2.4 min on 16 vCPUs (Intel Xeon).", "r²SCAN single point (36 atoms, 96 k-points, spin-polarised): 1.9 min on 16 vCPUs (AMD EPYC).", "Together these used 69 vCPU-minutes."]}}